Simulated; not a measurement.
{"formula": "AsOF3", "space_group": "P1", "property": "band gap under pressure", "method": {"name": "r²SCAN+rVV10, from cells of slightly less and more volume with the shape and atoms relaxed, at 0 K", "program": "dft", "known_error": "In our tests of r²SCAN on nine mostly stiff crystals without moments, the gap's dE/d ln V was on average 1.0 eV from the measured one and its dE/dP 7 meV per GPa, though a soft crystal's error per GPa can be many times that."}, "notes": ["Its molecules, chains or layers are only weakly bound to one another, so the modulus, and any slope per GPa, is rough.", "The remaining notes are on the crystal's structure and ground state.", "The gap of a halide in r²SCAN+rVV10 is typically 25 to 35% too narrow, by our tests."], "caution": "The crystal's structure or ground state is in some doubt; see the notes after the results.", "structure": {"cell": {"a": 5.243, "b": 5.217, "c": 5.27, "alpha": 87.98, "beta": 89.53, "gamma": 118.24}, "sites": [["As", "1a", 0, 0, 0], ["As", "1a", 0.4631, 0.8789, 0.6945], ["O", "1a", 0.1859, 0.7917, 0.8968], ["O", "1a", 0.6999, 0.7674, 0.7862], ["F", "1a", -0.1579, 0.7373, 0.237], ["F", "1a", 0.2812, 0.2141, 0.1847], ["F", "1a", 0.6341, 0.2287, 0.5958], ["F", "1a", 0.3281, 0.7146, 0.4262], ["F", "1a", 0.7966, 0.168, 0.0846], ["F", "1a", 1.1552, 0.2447, 0.7416]], "relaxed_in": "r²SCAN+rVV10", "starting_structure": "a guess, made by putting other elements into another crystal's structure, and relaxing or resizing it with learned potentials"}, "values": {"gap_slope_with_pressure_meV_per_GPa": -99.2, "gap_slope_with_log_volume_eV": 1.51, "least_direct_gap_slope_with_log_volume_eV": 1.51, "hydrostatic_bulk_modulus_GPa": 15.2}, "ground_state": {"method": "r²SCAN+rVV10", "program": "dft", "energy_above_hull_meV_per_atom": 6, "band_gap_eV": 4.47, "magnetic_order": "none"}, "notes_on_the_results": {"notes": ["With 2% less and more volume (steps of 0.02 in ln V), and the shape and atoms relaxed, the pressure changes by +0.29 and −0.31 GPa, which is a bulk modulus of 15.2 GPa. Each 1% of volume changes a by −0.15%, b by 0.18% and c by 0.74%, and the angles too.", "The r²SCAN+rVV10 gap changes by −29 meV when squeezed and by +31 meV when stretched, so dE/d ln V is 1.51 eV and dE/dP is −99.2 meV per GPa.", "The gap stays direct, so the least direct gap has nearly the same slope.", "The remaining notes are on the crystal's structure and ground state.", "The crystal's relaxation moved far from the starting structure.", "The crystal lies 6 meV per atom above another structure of this formula, one from our own calculations in space group P-1, made of separate As₄O₄F₁₂ molecules."]}, "run_times": {"this_property": ["r²SCAN+rVV10 relaxation in a fixed cell, 11 runs (10 atoms, 7×7×7 k-mesh): from 20 s (1 step) to 42 s (7 steps) on 16 vCPUs (AMD EPYC), summing to 5.7 min.", "r²SCAN+rVV10 single point with band energies, 3 runs (10 atoms, 90 k-points): from 7 s (bands at 124 k-points) to 13 s (bands at 130 k-points) on 16 vCPUs (AMD EPYC), summing to 31 s.", "Together these used 1.7 vCPU-hours."]}}